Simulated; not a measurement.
{"formula": "Pt3ZnSi5", "space_group": "C2/c", "property": "orbital make-up of the electronic states", "method": {"name": "r²SCAN, with Löwdin's projections of the states", "program": "our DFT code", "known_error": "In our tests on 61 crystals, our DFT code and VASP agreed within 0.05 eV on a centre and 1 point on a share nine times in ten, but another choice of orbitals often changes a share by 10 to 60% of itself, and typically moves a centre by 0.1 eV, or by 0.3 for an early metal's d and 0.7 for a metal's p."}, "notes": ["Our DFT code projects the states on free atoms' orbitals, made orthogonal by Löwdin's method, and our own script averages over energy, so counts and shares are approximate.", "A shell's centre is the mean energy of the middle 80% of its filled states, over all its element's atoms, and its marks are the means around their 10% and 90% points. Its count includes its share of the bonds, so a formally empty shell has one too.", "In our tests against measurement (in arXiv:1505.05245 and arXiv:2007.11150), r²SCAN put the d states of Zn and Cd 1.6 to 3.2 eV too high.", "Energies are from the Fermi level, and states are counted down to −12 eV, or −17 for Zn 3d and Si 3p. A shell may have gaps between its marks, so its centre is a mean and needn't be a level. Weight in a distant band can pull a mark far out, and the centre too.", "Densities of states are of both spins, and are converged to about 5%, except beside narrow peaks and in dips. Those at the Fermi level are averaged over about 0.1 eV, so beside a steep edge they take in its tail.", "The rest of the states lies in shells that aren't named, such as most elements' outer s, or in no orbital, as between the atoms. Most metals' empty p shells aren't projected on, so their neighbours' counts and shares take in part of that weight.", "These states are calculated without spin–orbit coupling, which would split Pt 5d."], "values": {"filled_shells": {"Pt 5d": {"electrons_per_atom": 8.9, "centre_eV": -5.05, "lower_mark_eV": -7.5, "upper_mark_eV": -2.8}, "Zn 3d": {"electrons_per_atom": 10.0, "centre_eV": -7.59, "lower_mark_eV": -7.9, "upper_mark_eV": -6.3}, "Si 3p": {"electrons_per_atom": 2.8, "centre_eV": -4.54, "lower_mark_eV": -9.0, "upper_mark_eV": -0.9}}, "states_at_the_fermi_level_per_eV_per_atom": 0.23, "mean_states_per_eV_per_atom_in_ranges_from_the_fermi_level": {"−1.5 to 0 eV": 0.34, "−0.3 to 0 eV": 0.27, "0 to 0.3 eV": 0.2, "0 to 1.5 eV": 0.2}, "shares_at_the_fermi_level_percent": {"Si 3p": 50, "Pt 5d": 16, "the rest": 33}, "states_at_the_fermi_level_per_eV_per_atom_of_its_element": {"Pt 5d": 0.11, "Zn 3d": 0.009, "Si 3p": 0.2}}, "structure": {"cell": {"a": 12.996, "b": 5.771, "c": 8.075, "beta": 108.58}, "sites": [["Pt", "4a", 0, 0, 0], ["Pt", "8f", 0.1737, 0.4852, 0.3376], ["Zn", "4e", 0, 0.7296, 0.25], ["Si", "4e", 0, 0.2495, 0.25], ["Si", "8f", 0.1623, 0.2525, 0.5876], ["Si", "8f", 0.1651, 0.2459, 0.0775]], "relaxed_in": "r²SCAN", "starting_structure": "a calculated one from the Alexandria database"}, "ground_state": {"method": "r²SCAN", "program": "our DFT code", "energy_above_hull_meV_per_atom": 0, "magnetic_order": "none"}, "notes_on_the_results": {"notes": ["Within 1.5 eV of the Fermi level the density of states, per eV and atom and averaged over about 0.1 eV, is highest (0.43) at the lower end of that range. Within 1.5 eV of the Fermi level it is lowest (0.15) at +0.90 eV."]}, "run_times": {"this_property": ["Our DFT code, r²SCAN single point with density of states (18 atoms, 245 k-points, 1,521-point k-mesh for the density of states): 86 s on 16 vCPUs (AMD EPYC)."]}}